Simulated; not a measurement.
{"formula": "Ti2Pt2AlSb", "space_group": "I-42d", "property": "lattice thermal conductivity", "of": {"temperature_K": 300}, "method": {"name": "the phonons' Boltzmann equation with three-phonon, four-phonon and isotope scattering, and wave-like tunnelling between branches, on forces from r²SCAN", "program": "The DFT code, phono3py 4.13 and FourPhonon 1.3, with our own scripts for the force constants", "known_error": "In our test of r²SCAN near 300 K on 44 crystals that are bonded in three dimensions, it lay typically 13% above single crystals' measured values and 50% above polycrystals', and one in ten was off by a factor of 2."}, "notes": ["The conductivity is a mean over directions, for the perfect lattice as it is at 0 K, whether or not that survives to this temperature.", "The force constants were fitted to the forces in 118 randomly displaced supercells, with Born charges found by perturbation theory with r²SCAN.", "The strongest bonds set the cubic forces' share, which says little of a loosely held atom.", "The carriers' medians are weighted by the heat that each mode carries, and that of the free path needn't be the product of the other two. These medians follow whichever modes still carry the heat, so more scattering can raise them.", "Branches are counted from the lowest at each wavevector.", "The phonons' mesh has 810 wavevectors, and a listed mode's share of the heat is that of all its equivalent wavevectors together. The modes nearest Γ also stand for the longer waves that the mesh misses, so their shares, and those of the lowest frequencies, depend on the mesh.", "Tunnelling between branches is in the conductivity, and is left out of the shares of the heat and of the medians.", "The grains' walls are taken to scatter every phonon. The values by axis within one grain include tunnelling.", "The crystal is taken as perfectly ordered, and any mixing of its elements on one kind of site, as in a solid solution, would usually lower the conductivity, and greatly if their masses differ widely.", "Wavevectors q are in the reciprocal axes of the conventional cell.", "The values leave out spin–orbit coupling.", "The remaining notes are on the crystal's structure and ground state.", "In an intermetallic compound, boride, carbide or silicide of a transition metal, the gap in r²SCAN can be too wide as well as too narrow.", "With spin–orbit coupling a gap in r²SCAN is usually too narrow, so it needn't be nearer the real one than the gap without."], "values": {"conductivity_W_per_m_K": 15, "conductivity_by_axis_W_per_m_K": {"a": 16, "b": 16, "c": 15}, "isotopically_pure_conductivity_W_per_m_K": 16, "conductivity_in_100_nm_grains_W_per_m_K": 6.4, "conductivity_by_axis_within_one_100_nm_grain_W_per_m_K": {"a": 6.7, "b": 6.7, "c": 5.9}, "frequency_below_which_heat_is_carried_in_100_nm_grains_cm-1": {"50%": 67, "90%": 131}, "percent_of_heat_by_the_lowest_three_branches_in_100_nm_grains": 68, "lattice_thermal_diffusivity_mm2_per_s": 7.6, "isochoric_heat_capacity_MJ_per_m3_K": 2.03, "heat_carriers": {"median_free_path_nm": 160, "median_speed_km_per_s": 2.5, "median_lifetime_ps": 50, "percent_of_heat_capacity_that_carries_half_the_heat": 0.82}, "frequency_below_which_heat_is_carried_cm-1": {"50%": 51, "90%": 103}, "percent_of_heat_by_frequency_cm-1": {"0 to 20": 10, "20 to 40": 26, "40 to 60": 25, "60 to 80": 20, "80 to 100": 9, "100 to 120": 5, "120 to 140": 2, "over 140": 4}, "percent_of_heat_by_branch": {"1": 28, "2": 22, "3": 34, "4": 2, "5": 2, "6": 1, "7 to 36": 11}, "modes_that_carry_the_most_heat": [{"branch": 3, "at": "q = (1/9, 0, 0)", "equivalent_wavevectors": 4, "frequency_cm-1": 29, "speed_km_per_s": 4.7, "lifetime_ps": 300, "percent_of_heat": 7.8}, {"branch": 3, "at": "q = (1/9, 0, 1/5)", "equivalent_wavevectors": 8, "frequency_cm-1": 41, "speed_km_per_s": 4.8, "lifetime_ps": 100, "percent_of_heat": 4.4}, {"branch": 3, "at": "q = (0, 0, 1/5)", "equivalent_wavevectors": 2, "frequency_cm-1": 26, "speed_km_per_s": 4.7, "lifetime_ps": 290, "percent_of_heat": 3.2}, {"branch": 3, "at": "q = (1/9, 1/9, 1/5)", "equivalent_wavevectors": 8, "frequency_cm-1": 51, "speed_km_per_s": 4.7, "lifetime_ps": 59, "percent_of_heat": 2.2}, {"branch": 1, "at": "q = (1/9, 0, 0)", "equivalent_wavevectors": 4, "frequency_cm-1": 17, "speed_km_per_s": 2.8, "lifetime_ps": 240, "percent_of_heat": 2.2}, {"branch": 1, "at": "q = (1/9, 0, 1/5)", "equivalent_wavevectors": 8, "frequency_cm-1": 19, "speed_km_per_s": 2.3, "lifetime_ps": 200, "percent_of_heat": 2.1}, {"branch": 2, "at": "q = (1/9, 0, 0)", "equivalent_wavevectors": 4, "frequency_cm-1": 17, "speed_km_per_s": 2.8, "lifetime_ps": 230, "percent_of_heat": 2.0}, {"branch": 3, "at": "q = (2/9, 1/9, 1/5)", "equivalent_wavevectors": 16, "frequency_cm-1": 70, "speed_km_per_s": 4.1, "lifetime_ps": 40, "percent_of_heat": 1.9}], "heat_capacity_weighted_anharmonic_linewidth_percent_of_frequency": 0.52, "cubic_forces_at_classical_thermal_displacements_percent_of_harmonic": 14, "four_phonon_percent_of_heat_carrying_phonons_scattering": 3, "tunnelling_percent_of_conductivity": 1}, "structure": {"cell": {"a": 6.091, "c": 12.174}, "sites": [["Ti", "8c", 0, 0, 0.2446], ["Pt", "8d", 0.2363, 0.25, 0.125], ["Al", "4a", 0, 0, 0], ["Sb", "4b", 0, 0, 0.5]], "relaxed_in": "r²SCAN", "starting_structure": "a calculated one from the Open Quantum Materials Database"}, "ground_state": {"method": "r²SCAN", "program": "dft", "energy_above_hull_meV_per_atom": 0, "magnetic_order": "none"}, "notes_on_the_results": {"notes": ["The conductivity would be 3% higher without four-phonon scattering, and 1% lower in the relaxation-time approximation.", "Our own correction for the longest sound waves, which phono3py's mesh samples poorly, gives 13% of the conductivity.", "By the fitted force constants, the lowest optical mode at Γ is 97 cm⁻¹, with 72% of its kinetic energy on Pt and 26% on Sb; and the lowest mode of the waves that double the cell, at the zone-boundary point q = (0, 0, 1), is 69 cm⁻¹, moving the atoms mostly perpendicular to c, with 67% of its kinetic energy on Pt and 20% on Sb. A mode can be low because its atoms are heavy, so these shares needn't show which atom is held most loosely.", "A separate calculation of its harmonic spectrum, by frozen waves, found no imaginary mode at its own wavevectors."]}, "run_times": {"this_property": ["Drawing of randomly displaced supercells: 1 s on 4 vCPUs (AMD EPYC).", "r²SCAN single point, 112 runs: from 7 s (36 atoms, 12 k-points) to 39 s (60 atoms, 12 k-points) on 16 vCPUs (AMD EPYC), summing to 33 min.", "r²SCAN single point, 10 runs (36 atoms, 9 k-points): 16 to 21 s each on 4 vCPUs (AMD EPYC), summing to 3.3 min.", "r²SCAN DFPT permittivity and Born charges with their ground state (12 atoms, 5×5×5 k-mesh, further k-points of its own for the field's response): 22 s on 16 vCPUs (AMD EPYC).", "phono3py and FourPhonon, phonon Boltzmann transport with three-phonon scattering and randomly sampled four-phonon processes, after a fit of force constants to given forces (12 atoms, 810 three-phonon q-points): 3.6 min on 16 vCPUs (AMD EPYC).", "Together these used 10 vCPU-hours."]}}